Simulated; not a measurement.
{"formula": "Cs2Bi2Al2O7", "space_group": "P-3m1", "property": "orbital make-up of the electronic states", "method": {"name": "r²SCAN, with Löwdin's projections of the states", "program": "our DFT code", "known_error": "In our tests on 61 crystals, our DFT code and VASP agreed within 0.05 eV on a centre and 1 point on a share nine times in ten, but another choice of orbitals often changes a share by 10 to 60% of itself, and typically moves a centre by 0.1 eV, or by 0.3 for an early metal's d and 0.7 for a metal's p."}, "notes": ["Our DFT code projects the states on free atoms' orbitals, made orthogonal by Löwdin's method, and our own script averages over energy, so counts and shares are approximate.", "A shell's centre is the mean energy of the middle 80% of its filled states, over all its element's atoms, and its marks are the means around their 10% and 90% points. Its count includes its share of the bonds, so a formally empty shell has one too.", "What a shell has below the lowest energy that is counted, as in the 2s bands of N, O and F, is left out, so its count can be short.", "Energies are from the valence-band top, and states are counted down to −12 eV, or −17 for Cs 5p and Bi 6s. A shell may have gaps between its marks, so its centre is a mean and needn't be a level. Weight in a distant band can pull a mark far out, and the centre too.", "The shares of the highest filled and the lowest empty state are means over any states that are degenerate with them. Those within 0.3 eV can differ, since a flatter band nearby can outweigh that state.", "The rest of the states lies in shells that aren't named, such as most elements' outer s, or in no orbital, as between the atoms. Most metals' empty p shells aren't projected on, so their neighbours' counts and shares take in part of that weight.", "The empty d shell of Cs isn't projected on, so the other atoms' shares take in part of that weight.", "These states are calculated without spin–orbit coupling, which would split Bi 6p and Cs 5p."], "values": {"filled_shells": {"Cs 5p": {"electrons_per_atom": 5.9, "centre_eV": -6.24, "lower_mark_eV": -6.7, "upper_mark_eV": -5.3}, "Bi 6s": {"electrons_per_atom": 1.5, "centre_eV": -7.83, "lower_mark_eV": -8.8, "upper_mark_eV": -1.3}, "Bi 6p": {"electrons_per_atom": 1.6, "centre_eV": -2.6, "lower_mark_eV": -4.1, "upper_mark_eV": -0.5}, "Al 3p": {"electrons_per_atom": 0.7, "centre_eV": -2.59, "lower_mark_eV": -5.2, "upper_mark_eV": -1.1}, "O 2p": {"electrons_per_atom": 5.1, "centre_eV": -1.53, "lower_mark_eV": -4.1, "upper_mark_eV": -0.2}}, "shares_within_0.3_eV_of_the_valence_band_top_percent": {"O 2p": 90, "Bi 6p": 4, "Bi 6s": 3, "Al 3p": 1, "the rest": 3}, "shares_within_0.3_eV_of_the_conduction_band_bottom_percent": {"Bi 6p": 60, "O 2p": 21, "Al 3p": 1, "the rest": 18}, "shares_of_the_highest_filled_state_percent": {"O 2p": 99, "the rest": 1}, "shares_of_the_lowest_empty_state_percent": {"Bi 6p": 62, "O 2p": 19, "the rest": 20}}, "structure": {"cell": {"a": 5.831, "c": 8.864}, "sites": [["Cs", "2d", "1/3", "2/3", 0.4068], ["Bi", "2d", "1/3", "2/3", 0.8623], ["Al", "2c", 0, 0, 0.1951], ["O", "1a", 0, 0, 0], ["O", "6i", 0.1639, 0.8361, 0.7333]], "relaxed_in": "r²SCAN", "starting_structure": "a calculated one, made by putting other elements into a structure from the Materials Project or the Crystallography Open Database and relaxing it with the learned potential PET-OMat"}, "ground_state": {"method": "r²SCAN", "program": "our DFT code", "energy_above_hull_meV_per_atom": 0, "magnetic_order": "none"}, "notes_on_the_results": {"notes": ["The highest energy at which Cs 5p holds most of the states is −5.61 eV, and the next band begins 1.15 eV above that.", "The remaining notes are on the crystal's structure and ground state.", "Without spin–orbit coupling, a wide gap in r²SCAN of an oxide of Bi is typically within about 10% of the measured edge of absorption."]}, "run_times": {"this_property": ["Our DFT code, r²SCAN single point with density of states (13 atoms, 75 k-points, 847-point k-mesh for the density of states): 14 s on 16 vCPUs (AMD EPYC)."]}}